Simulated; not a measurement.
{"formula": "La5Ga4SnSb10", "space_group": "P1", "property": "Mössbauer parameters", "of": {"nucleus": "121Sb"}, "method": {"name": "r²SCAN+rVV10", "program": "dft", "known_error": "In our tests its isomer shifts missed 16 measured ones by 0.5 mm/s on average, and its quadrupole couplings missed 83 measured ones of various elements, three of them Sb's, by 10% in the median."}, "notes": ["The parameters are for atoms at rest. Velocities are for the γ ray of 37.13 keV. The coupling is eQVzz, for the ground level's tabulated quadrupole moment Q of −543 mb (Stone, IAEA, INDC(NDS)-0833, 2021). A site's number counts its element's sites in the structure's order.", "The isomer shift is against InSb, from the density at the nucleus by a straight line that is fitted to the measured shifts of 16 sites. In our tests that line put InSb itself at +0.47 mm/s, and not at zero. How well it ranks similar crystals hasn't been tested.", "Spin–orbit coupling is left out, which can move the gradients at and beside Sn and Sb. In our tests it moved some heavy elements' by next to nothing, and Bi's in Bi₂Se₃ by over half."], "values": {"sites": {"Sb1": {"isomer_shift_mm_per_s": 0.37, "quadrupole_coupling_mm_per_s": 9.93, "Vzz_1e21_V_per_m2": -22.7, "asymmetry": 0.37, "Vzz_axis": "at 90° to its shortest bond (to Ga)"}, "Sb2": {"isomer_shift_mm_per_s": 0.43, "quadrupole_coupling_mm_per_s": 9.38, "Vzz_1e21_V_per_m2": -21.4, "asymmetry": 0.78, "Vzz_axis": "at 88° to its shortest bond (to Sn)"}, "Sb3": {"isomer_shift_mm_per_s": 0.42, "quadrupole_coupling_mm_per_s": 9.32, "Vzz_1e21_V_per_m2": -21.3, "asymmetry": 0.78, "Vzz_axis": "at 88° to its shortest bond (to Sn)"}, "Sb4": {"isomer_shift_mm_per_s": 0.37, "quadrupole_coupling_mm_per_s": 9.96, "Vzz_1e21_V_per_m2": -22.7, "asymmetry": 0.36, "Vzz_axis": "at 90° to its shortest bond (to Ga)"}, "Sb5": {"isomer_shift_mm_per_s": 0.69, "quadrupole_coupling_mm_per_s": 6.45, "Vzz_1e21_V_per_m2": -14.7, "asymmetry": 0.24, "Vzz_axis": "at 87° to its shortest bond (to Ga)"}, "Sb6": {"isomer_shift_mm_per_s": 0.68, "quadrupole_coupling_mm_per_s": 6.5, "Vzz_1e21_V_per_m2": -14.8, "asymmetry": 0.25, "Vzz_axis": "at 87° to its shortest bond (to Ga)"}, "Sb7": {"isomer_shift_mm_per_s": -1.04, "quadrupole_coupling_mm_per_s": 18.08, "Vzz_1e21_V_per_m2": -41.2, "asymmetry": 0.01, "Vzz_axis": "at 89° to its shortest bond (to Sb)"}, "Sb8": {"isomer_shift_mm_per_s": -1.02, "quadrupole_coupling_mm_per_s": 17.53, "Vzz_1e21_V_per_m2": -40.0, "asymmetry": 0.04, "Vzz_axis": "at 90° to its shortest bond (to Sb)"}, "Sb9": {"isomer_shift_mm_per_s": 0.55, "quadrupole_coupling_mm_per_s": 7.31, "Vzz_1e21_V_per_m2": -16.7, "asymmetry": 0.71, "Vzz_axis": "at 87° to its shortest bond (to Ga)"}, "Sb10": {"isomer_shift_mm_per_s": -1.04, "quadrupole_coupling_mm_per_s": 18.31, "Vzz_1e21_V_per_m2": -41.8, "asymmetry": 0.01, "Vzz_axis": "at 90° to its shortest bond (to Sb)"}, "Sb11": {"isomer_shift_mm_per_s": -1.03, "quadrupole_coupling_mm_per_s": 17.4, "Vzz_1e21_V_per_m2": -39.7, "asymmetry": 0.05, "Vzz_axis": "at 90° to its shortest bond (to Sb)"}, "Sb12": {"isomer_shift_mm_per_s": -1.05, "quadrupole_coupling_mm_per_s": 17.88, "Vzz_1e21_V_per_m2": -40.8, "asymmetry": 0.02, "Vzz_axis": "at 90° to its shortest bond (to Sb)"}, "Sb13": {"isomer_shift_mm_per_s": -1.02, "quadrupole_coupling_mm_per_s": 17.63, "Vzz_1e21_V_per_m2": -40.2, "asymmetry": 0.04, "Vzz_axis": "at 89° to its shortest bond (to Sb)"}, "Sb14": {"isomer_shift_mm_per_s": -1.03, "quadrupole_coupling_mm_per_s": 18.11, "Vzz_1e21_V_per_m2": -41.3, "asymmetry": 0.01, "Vzz_axis": "at 89° to its shortest bond (to Sb)"}, "Sb15": {"isomer_shift_mm_per_s": -1.03, "quadrupole_coupling_mm_per_s": 17.4, "Vzz_1e21_V_per_m2": -39.7, "asymmetry": 0.04, "Vzz_axis": "at 90° to its shortest bond (to Sb)"}, "Sb16": {"isomer_shift_mm_per_s": -1.04, "quadrupole_coupling_mm_per_s": 18.27, "Vzz_1e21_V_per_m2": -41.7, "asymmetry": 0.01, "Vzz_axis": "at 90° to its shortest bond (to Sb)"}, "Sb17": {"isomer_shift_mm_per_s": -1.05, "quadrupole_coupling_mm_per_s": 17.8, "Vzz_1e21_V_per_m2": -40.6, "asymmetry": 0.01, "Vzz_axis": "at 90° to its shortest bond (to Sb)"}, "Sb18": {"isomer_shift_mm_per_s": 0.55, "quadrupole_coupling_mm_per_s": 7.26, "Vzz_1e21_V_per_m2": -16.6, "asymmetry": 0.72, "Vzz_axis": "at 87° to its shortest bond (to Ga)"}, "Sb19": {"isomer_shift_mm_per_s": 0.68, "quadrupole_coupling_mm_per_s": 6.47, "Vzz_1e21_V_per_m2": -14.8, "asymmetry": 0.27, "Vzz_axis": "at 87° to its shortest bond (to Ga)"}, "Sb20": {"isomer_shift_mm_per_s": 0.69, "quadrupole_coupling_mm_per_s": 6.49, "Vzz_1e21_V_per_m2": -14.8, "asymmetry": 0.23, "Vzz_axis": "at 87° to its shortest bond (to Ga)"}}, "mean_isomer_shift_mm_per_s": -0.25}, "structure": {"cell": {"a": 4.414, "b": 11.735, "c": 22.008, "alpha": 100.82, "beta": 90, "gamma": 89.97}, "sites": [["La", "1a", 0, 0, 0], ["La", "1a", -0.0001, 0.005, 0.8001], ["La", "1a", 0.4899, 0.4443, 0.7435], ["La", "1a", 0.4915, 0.4489, 0.9451], ["La", "1a", 0.4961, 0.4497, 0.1427], ["La", "1a", 0.4974, 0.4436, 0.5395], ["La", "1a", 0.5009, 0.4484, 0.3395], ["La", "1a", 0.99, -0.0002, 0.3945], ["La", "1a", 0.9921, 0.0052, 0.5962], ["La", "1a", 0.9961, 0.9986, 0.1972], ["Ga", "1a", 0.2446, 0.7241, 0.1988], ["Ga", "1a", 0.2444, 0.7243, 0.3945], ["Ga", "1a", 0.2446, 0.7242, 0.0038], ["Ga", "1a", 0.2443, 0.7245, 0.6095], ["Ga", "1a", 0.2446, 0.7242, 0.8167], ["Ga", "1a", 0.7446, 0.7243, 0.1412], ["Ga", "1a", 0.7443, 0.7244, 0.3371], ["Ga", "1a", 0.7447, 0.7243, 0.9464], ["Sn", "1a", 0.7444, 0.7246, 0.5373], ["Sn", "1a", 0.7449, 0.7245, 0.7442], ["Sb", "1a", -0.0011, 0.5415, 0.6508], ["Sb", "1a", 0.0025, 0.5431, 0.449], ["Sb", "1a", 0.4873, 0.9062, 0.4855], ["Sb", "1a", 0.4902, 0.9075, 0.6877], ["Sb", "1a", 0.4941, 0.8982, 0.2865], ["Sb", "1a", 0.4979, 0.8985, 0.0879], ["Sb", "1a", 0.4971, 0.2238, 0.021], ["Sb", "1a", 0.4968, 0.2253, 0.8215], ["Sb", "1a", 0.5011, 0.903, 0.8899], ["Sb", "1a", 0.4963, 0.2231, 0.2191], ["Sb", "1a", 0.494, 0.2253, 0.6196], ["Sb", "1a", 0.4939, 0.2233, 0.4179], ["Sb", "1a", 0.9953, 0.2237, 0.5182], ["Sb", "1a", 0.9969, 0.2248, 0.3186], ["Sb", "1a", 0.9929, 0.224, 0.7203], ["Sb", "1a", 0.9964, 0.2251, 0.1205], ["Sb", "1a", 0.9947, 0.2252, 0.9218], ["Sb", "1a", 0.9894, 0.5453, 0.854], ["Sb", "1a", 0.9941, 0.5498, 0.0533], ["Sb", "1a", 0.9975, 0.5505, 0.252]], "relaxed_in": "r²SCAN+rVV10", "starting_structure": "a calculated one from the Materials Project"}, "ground_state": {"method": "r²SCAN+rVV10", "program": "dft", "energy_above_hull_meV_per_atom": 17, "magnetic_order": "none"}, "notes_on_the_results": {"notes": ["By Löwdin's projections, Sb10's valence shell holds 1.66 s and 3.39 p electrons, of which the p orbital along the axis of Vzz holds 1.40 electrons, and the two across it 1.00 each on average; Sb14's valence shell holds 1.66 s and 3.39 p electrons, of which the p orbital along the axis of Vzz holds 1.39 electrons, and the two across it 1.00 each on average; Sb16's valence shell holds 1.66 s and 3.39 p electrons, of which the p orbital along the axis of Vzz holds 1.40 electrons, and the two across it 1.00 each on average. These counts move charge from anions to cations, so they compare only between sites with like neighbours, and to about 0.03 electron. In our tests such counts followed large changes of a gradient, but not always those of about 10%. In a few test crystals an s electron was worth about −19 mm/s of shift, and a p electron +1."]}, "run_times": {"this_property": ["r²SCAN+rVV10 single point with electric field gradients, 2 runs (40 atoms): 4.2 min (96 k-points) and 5.3 min (48 k-points) on 16 vCPUs.", "r²SCAN+rVV10 single point (40 atoms, 96 k-points): 6.7 min on 16 vCPUs (AMD EPYC).", "Together these used 4.3 vCPU-hours."]}}